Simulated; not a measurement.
{"formula": "Mg8Pd2Sn", "space_group": "Imm2", "property": "Bader charges", "method": {"name": "r²SCAN, with Bader's analysis of the density", "program": "our DFT code", "known_error": "In our tests on over 100 crystals, our DFT code's and VASP's mean charges of an element differed by 0.01 e in the median, and by about 0.3 e at most, in perchlorates, where our DFT code's match a calculation with all the electrons."}, "notes": ["Sites are numbered by element in the order of the structure's list, and are given only where an element's atoms differ by 0.05 e or more.", "A Bader charge is not an oxidation state: in a salt it's usually smaller, and in an alloy it also counts how the atoms share the space.", "Our own script averages the atoms' charges, and gives any maximum of the density on a bond between two like atoms of a non-metal or metalloid to those atoms.", "Electrons between the atoms, as in an electride, count as an atom's unless the density has a maximum there.", "The values leave out spin–orbit coupling."], "structure": {"cell": {"a": 4.587, "b": 14.167, "c": 6.799}, "sites": [["Mg", "2a", 0, 0, 0], ["Mg", "2b", 0, 0.5, 0.2171], ["Mg", "4d", 0, 0.166, 0.6813], ["Mg", "4d", 0, 0.2083, 0.1215], ["Mg", "4d", 0, 0.3805, 0.8194], ["Pd", "4d", 0, 0.3388, 0.4281], ["Sn", "2a", 0, 0, 0.4228]], "relaxed_in": "r²SCAN", "starting_structure": "a calculated one from the Alexandria database"}, "values": {"mean_charges_e": {"Mg": 1.41, "Pd": -4.05, "Sn": -3.14}, "charges_of_unlike_sites_e": {"Mg1": 1.42, "Mg2": 1.41, "Mg3": 1.46, "Mg4": 1.35, "Mg5": 1.39}, "mean_basin_volumes_Å3": {"Mg": 8.1, "Pd": 51.9, "Sn": 52.3}}, "ground_state": {"method": "r²SCAN", "program": "our DFT code", "energy_above_hull_meV_per_atom": 60, "magnetic_order": "none"}, "run_times": {"this_property": ["Our DFT code, r²SCAN single point with Bader charges (11 atoms, 432 k-points): 55 s on 4 vCPUs (AMD EPYC)."]}}